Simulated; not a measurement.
{"formula": "Fe2P2O7", "space_group": "P2_1/c", "property": "altermagnetism and spin splitting", "method": {"name": "r²SCAN+U (U = 2.5 eV on Fe)", "program": "dft", "known_error": "Its classing of a given order agreed with a second analysis for all 137 antiferromagnets in our tests, so it is as sure as the calculated order and structure."}, "notes": ["These values belong to the calculated collinear order, which may well not be the real one, and another order would have others.", "In the calculated order, spins are parallel out to 3.33 Å, and opposed in all of the Fe1–Fe2 pairs at 4.12 Å and in none of the Fe1–Fe1 pairs at 4.20 Å. An element's sites are numbered as they come in the structure. The real crystal's pattern can be another.", "The remaining notes are on the crystal's structure and ground state.", "In our tests on oxides, the gap in r²SCAN with a U missed measured ones by 0.5 eV on average, and was about as often too wide as too narrow.", "r²SCAN+U can choose the wrong magnetic order, or give one to a crystal that really has none."], "caution": "The crystal's structure or ground state is in some doubt; see the notes after the results.", "structure": {"cell": {"a": 7.116, "b": 8.516, "c": 9.009, "beta": 114.23}, "sites": [["Fe", "4e", 0.2052, 0.0578, 0.3257], ["Fe", "4e", 0.2653, 0.0696, 0.8898], ["P", "4e", 0.029, 0.7246, 0.9683], ["P", "4e", 0.4402, 0.7339, 0.2599], ["O", "4e", 0.0196, 0.0927, 0.6568], ["O", "4e", 0.0506, 0.6164, 0.3994], ["O", "4e", 0.1241, 0.2303, 0.4525], ["O", "4e", 0.2446, 0.6714, 0.1045], ["O", "4e", 0.3884, 0.2427, 0.2989], ["O", "4e", 0.3887, 0.6106, 0.8133], ["O", "4e", 0.4795, 0.6033, 0.3853]], "relaxed_in": "r²SCAN+U (U = 2.5 eV on Fe)", "starting_structure": "a measured one from the Crystallography Open Database"}, "values": {"is_altermagnet": false, "largest_spin_moment_within_a_sphere_μB": 3.51, "best_other_order_less_best_altermagnet_meV_per_magnetic_atom": -2.5}, "ground_state": {"method": "r²SCAN+U", "program": "dft", "energy_above_hull_meV_per_atom": 0, "magnetic_order": "antiferromagnetic"}, "notes_on_the_results": {"notes": ["It isn't an altermagnet, since a translation takes one spin's atoms to the other's, which makes the two spins' bands the same at every k-point. Of the orders that were searched, the best altermagnet lies 2.5 meV per Fe higher. That compares the best order of each sort on the structure and k-points of the search's rougher runs, and so leaves out what each gains by relaxing.", "The remaining notes are on the crystal's structure and ground state.", "The crystal's relaxation moved far from the starting structure."]}}